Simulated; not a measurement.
{"formula": "C4H4ClNOS", "space_group": "P2_1/c", "property": "refractive index and optical absorption", "method": {"name": "r²SCAN+rVV10 by independent particles, moved to HSE06's gap, without excitons, local fields, phonons or spin–orbit coupling", "program": "dft", "known_error": "In our tests on three crystals of molecules or rare-gas atoms the refractive index was 6 to 9% too high, partly because their relaxed cells are denser than the measured ones."}, "notes": ["Local fields, which are strong in a molecule or a molecular ion, would lower the index most along its bonds, and can halve the birefringence, though they hardly changed a carbonate's.", "The onsets rest on HSE06's gap, which is too narrow in such crystals, and leave out excitons, which lower a real edge and so take back much of that error, or reverse it. In our two tests, that gap lay 0.3 and 0.4 eV above the measured edge of absorption.", "Coordinates of k are in the reciprocal axes of the conventional cell.", "The remaining notes are on the crystal's structure and ground state.", "In a crystal of molecules, the gap in r²SCAN+rVV10 was typically 35 to 45% narrower than by G₀W₀ in our tests."], "structure": {"cell": {"a": 7.984, "b": 13.686, "c": 5.65, "beta": 108.02}, "sites": [["C", "4e", 0.0863, 0.0997, 0.3193], ["C", "4e", 0.0976, 0.5731, 0.2798], ["C", "4e", 0.1915, 0.6034, 0.1314], ["C", "4e", 0.2865, 0.1728, 0.7137], ["H", "4e", 0.1494, 0.5319, 0.4507], ["H", "4e", 0.2992, 0.138, 0.8919], ["H", "4e", 0.3069, 0.2514, 0.7383], ["H", "4e", 0.3827, 0.142, 0.6339], ["O", "4e", 0.2077, 0.0821, 0.2327], ["N", "4e", 0.1134, 0.1517, 0.5394], ["S", "4e", 0.0681, 0.6644, 0.8695], ["Cl", "4e", 0.4111, 0.5899, 0.1767]], "relaxed_in": "r²SCAN+rVV10", "starting_structure": "a measured one from the Crystallography Open Database"}, "values": {"refractive_index_at_long_wavelengths": 1.8, "electronic_permittivity": 3.25, "refractive_index_at_589_nm": 1.85, "refractive_index_at_589_nm_by_polarisation": {"along b": 1.66, "at 44° from c": 1.82, "at 26° from a": 2.06}, "birefringence_at_long_wavelengths": 0.352, "birefringence_at_589_nm": 0.393, "abbe_number": 20, "onset_of_direct_absorption_at_1_per_μm_eV": 4.3, "onset_above_band_gap_eV": 0.14, "onset_of_direct_absorption_at_10_per_μm_eV": 4.33, "direct_absorption_at_589_nm_per_μm": 0, "efficiency_of_an_ideal_solar_cell_0.5_μm_thick_by_direct_absorption_percent": 0.0}, "ground_state": {"method": "r²SCAN+rVV10", "program": "dft", "energy_above_hull_meV_per_atom": 354, "magnetic_order": "none"}, "notes_on_the_results": {"notes": ["Every transition is moved up by 0.86 eV, which makes the least direct gap 4.30 eV, as in HSE06. The band gap in HSE06 is 4.16 eV, and without phonons nothing is absorbed between the two.", "The transition across r²SCAN+rVV10's least direct gap, at the zone-boundary point k = (0.5, 0, 0), is weak: its Kane energy 2|p|²/m is 0.77 eV, as a mean over polarisations. That is summed over the 2 transitions within about 0.03 eV of the lowest. The first transition at that point whose mean Kane energy is 1 eV or more lies 0.23 eV higher. But absorption is strong just above that gap, so the transition across the least direct gap doesn't describe the edge.", "Some polarisation reaches 1 per μm at 4.30 eV, and at 4.39 eV all of them do, a spread of 0.09 eV. The first polarisation lies at 5° from c and the last nearly perpendicular to the bc plane, 90° apart.", "Up to 11 eV, the mean ε₂, smoothed by 0.1 eV, has 5 peaks, of which the lowest in energy and the most prominent are 4.9 at 4.5 eV, 3.4 at 5.7 eV, 2.6 at 7.2 eV and 2.1 at 8.9 eV."]}, "run_times": {"this_property": ["HSE06 single point with band energies (48 atoms, 12 k-points, bands at 7 k-points): 32 s on 16 vCPUs (AMD EPYC).", "r²SCAN+rVV10 single point with independent-particle optics (48 atoms, 30 k-points, 219 bands, k·p interpolation between the k-points): 36 s on 16 vCPUs (AMD EPYC).", "r²SCAN+rVV10 single point with independent-particle optics (48 atoms, 30 k-points, 1 k-point for the optics, 72 empty bands): 30 s on 16 vCPUs (AMD EPYC).", "Together these used 26 vCPU-minutes."]}}